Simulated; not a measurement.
{"formula": "Cs2YF5", "space_group": "P4/mmm", "property": "Bader charges", "method": {"name": "r²SCAN, with Bader's analysis of the density", "program": "our DFT code", "known_error": "In our tests on over 100 crystals, our DFT code's and VASP's mean charges of an element differed by 0.01 e in the median, and by about 0.3 e at most, in perchlorates, where our DFT code's match a calculation with all the electrons."}, "notes": ["A Bader charge is not an oxidation state: in a salt it's usually smaller, and in an alloy it also counts how the atoms share the space.", "Our own script averages the atoms' charges, and gives any maximum of the density on a bond between two like atoms of a non-metal or metalloid to those atoms.", "The remaining notes are on the crystal's structure and ground state.", "The gap of a halide in r²SCAN is typically 25 to 35% too narrow, by our tests."], "values": {"mean_charges_e": {"Cs": 0.93, "Y": 2.35, "F": -0.84}, "mean_basin_volumes_Å3": {"Cs": 37.1, "Y": 11.9, "F": 18.2}}, "structure": {"cell": {"a": 6.805, "c": 4.363}, "sites": [["Cs", "2e", 0, 0.5, 0.5], ["Y", "1a", 0, 0, 0], ["F", "1b", 0, 0, 0.5], ["F", "4j", 0.2228, 0.2228, 0]], "relaxed_in": "r²SCAN", "starting_structure": "a calculated one, made by putting other elements into a structure from the Materials Project or the Crystallography Open Database and relaxing it with the learned potential PET-OMat"}, "ground_state": {"method": "r²SCAN", "program": "our DFT code", "energy_above_hull_meV_per_atom": 58, "magnetic_order": "none"}, "notes_on_the_results": {"notes": ["The basins leave out 12% of the cell, where the density is under 0.001 electrons per bohr³."]}, "run_times": {"this_property": ["Our DFT code, r²SCAN single point with Bader charges (8 atoms, 180 k-points): 10 s on 4 vCPUs (Intel Xeon)."]}}